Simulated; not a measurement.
{"formula": "MgScInS4", "space_group": "Imma", "property": "elastic stiffness", "method": {"name": "r²SCAN, from the stresses under strains of about 1% with the atoms relaxed, at 0 K", "program": "dft", "known_error": "In our tests of r²SCAN on semiconductors and insulators without moments, the bulk modulus was typically 6% from the measured one (167 crystals), and the shear modulus 4%, mostly too high (57)."}, "notes": ["The constants are the independent ones, in Voigt's notation, with x along a and y in the plane of a and b.", "The first three moduli are a polycrystal's, as Hill's means of Reuss's and Voigt's bounds, and they give the sound speeds and the Debye temperature. The hydrostatic bulk modulus is a single crystal's, in the limit of zero pressure. The minimum conductivity is Cahill's estimate of what vibrations alone would carry in the same solid fully disordered, at high temperature, and isn't the crystal's.", "An elastically stable crystal can still have unstable vibrations.", "The remaining notes are on the crystal's structure and ground state.", "The gap in r²SCAN is typically 20 to 30% too narrow, by our tests."], "values": {"bulk_modulus_GPa": 76.2, "shear_modulus_GPa": 30.2, "young_modulus_GPa": 79.9, "poisson_ratio": 0.33, "elastically_stable": true, "elastic_constants_GPa": {"C11": 121, "C12": 40.2, "C13": 65.6, "C22": 130, "C23": 61.6, "C33": 99.7, "C44": 41.0, "C55": 41.9, "C66": 18.6}, "density_g_per_cm3": 3.39, "hydrostatic_bulk_modulus_GPa": 76.2, "bulk_modulus_bounds_GPa": [76.2, 76.2], "shear_modulus_bounds_GPa": [27.7, 32.6], "universal_anisotropy_index": 0.87, "bulk_over_shear_modulus": 2.53, "young_moduli_along_x_y_z_GPa": [78.1, 92.3, 50.7], "linear_compressibilities_along_x_y_z_per_TPa": [4.39, 4.15, 4.57], "longitudinal_sound_speed_km_per_s": 5.86, "transverse_sound_speed_km_per_s": 2.98, "mean_sound_speed_km_per_s": 3.34, "debye_temperature_K": 356, "minimum_lattice_thermal_conductivity_W_per_m_K": 0.84}, "structure": {"cell": {"a": 7.534, "b": 7.568, "c": 10.73}, "sites": [["Mg", "4c", 0.25, 0.25, 0.25], ["Sc", "4a", 0, 0, 0], ["In", "4e", 0, 0.25, 0.6333], ["S", "8h", 0, 0.0198, 0.2393], ["S", "8i", 0.2349, 0.25, 0.0064]], "relaxed_in": "r²SCAN", "starting_structure": "a calculated one from the Alexandria database"}, "ground_state": {"method": "r²SCAN", "program": "dft", "energy_above_hull_meV_per_atom": 9, "magnetic_order": "none"}, "run_times": {"this_property": ["r²SCAN relaxation in a fixed cell for the elastic constants, 7 runs (14 atoms, 72 k-points): from 9 s (3 steps) to 17 s (4 steps) on 16 vCPUs (AMD EPYC), summing to 95 s."]}}